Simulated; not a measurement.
{"fragment": "SiH3Cl", "formula": "SiH3Cl", "covered_by": "F*, 15 in the cell, or 12.1 a nm²", "face": "tetragonal WSi₂(112)", "about": "Part of a network of reactions for the thermal atomic layer deposition of WSi2 on itself. The slab was cut from the crystal at rev-vdW-DF2's lattice (a = 3.226, c = 7.858 Å), and is 8.4 Å thick, with its lowest 57% of atoms held and Si outermost. In rev-vdW-DF2 it had the lowest surface energy of 19 endings of 9 low-index faces that aren't polar, each in its smallest cell, at chemical potentials midway between those of the film's equilibria with its two neighbouring solids. In rev-vdW-DF2's tests of this slab with Cl, CO and an adatom, a finer k-mesh than the energies' moved an energy of adsorption by up to 0.005 eV (0.3%), a wider cell (where the site was the same) by 0.04 eV (2.4%), and more held layers by 0.09 eV (5.5%), where the percentages are of those energies' mean size. Its outer atoms shift off their symmetric places, in patterns that lie within 0.02 eV a cell of one another. The film is taken to be this form of the crystal, though it may grow in another, or be amorphous.", "method": "Plane-wave PAW DFT in our DFT code. rev-vdW-DF2 made the structures and vibrations, from starts that learned potentials proposed, and r²SCAN+rVV10, optB88-vdW and RPBE are single points on those structures. optB88-vdW is close kin to rev-vdW-DF2, so their agreement shows little. RPBE has no dispersion, so it binds large fragments too weakly, to the slab and to each other. A star marks what is adsorbed. Energies are electronic, with no zero-point energy unless they say so. PET-MAD ran with D3 dispersion. The slab is W24Si60, with its lowest 48 atoms held, in a cell of 1.24 nm² by 27.5 Å, with a dipole correction. Its k-mesh is 2×2 shifted for structures and 3×3 for energies, which are extrapolated from a Gaussian smearing of 0.2 eV. Each energy had a search for lower electronic states. rev-vdW-DF2's also tested for a magnet, and the other methods have spin only where it found one. In a bond or a structure the slab's atoms are marked (s) and the layer's (l), and z is from the slab's highest atom under the layer alone. Atoms count as bonded within 1.22 times the sum of their covalent radii plus 0.1 Å, and hollows of different stacking aren't told apart. Wavenumbers are with the slab held still, so by the reduced mass the stretch of a bond to one of its atoms is too low, by up to about half where that atom is much the lighter. The layer is held still too, so the stretch of a heavy atom's bond to one of its light atoms can be several times too low. The layer's copies are spectators, and whatever the equation names is added to them. Every structure has that same count, which stay whole on the slab but are arranged anew, and its energy is taken against the layer alone, as its own search arranged it, which needn't be the lowest way. What is added can squeeze the spectators into the rest of a small cell, which can cost more than on a wide face at this coverage. Only a metal atom that is added, bare or in a complex, may bond to spectators, and not if one of its ligands is their like. Any other bond to one counts as another species, and so as another step. Whether such a layer would form, or last at a process's temperature, isn't tested here.", "the_layer_alone_in_rev-vdW-DF2": {"copies_by_their_bonds": {"F to 1 Si": 10, "F to 1 Si and 1 W": 4, "F to 2 Si": 1}, "it_rebuilds_the_face": "It moves atoms of the slab by up to about 1.5 Å."}, "known_errors": ["Against 9 binding energies of H, O and small molecules on Ru, Rh and Ir, derived from measurements, the mean absolute error was 0.33 eV (29% of the mean size) in rev-vdW-DF2, 0.49 (43%) in r²SCAN+rVV10, 0.33 (29%) in optB88-vdW and 0.29 (25%) in RPBE. In rev-vdW-DF2, all of them were too strong. RPBE's error is mostly that of NH₃ and two alkanes, which it binds too weakly or not at all. In rev-vdW-DF2, 7 differences between them of over 0.2 eV (0.61 on average) were 25% off, and 100% had the right sign. So rev-vdW-DF2 missed our pass mark (0.2 eV and 25%, with differences under 50% off and 85% right in sign). Trends between faces are barely tested. No measured case had a halogen, a precursor or a large ligand, or was on Mo or a compound.", "That check is of clean faces. Among spectators only two values were checked, water's binding among O on Ru and CO's barrier to burning among O on Rh (with 0.44 of a layer, against the measured 0.5), and the mean absolute error was 0.18 eV (20% of the mean size) in rev-vdW-DF2, 0.33 (37%) in r²SCAN+rVV10, 0.18 (21%) in optB88-vdW and 0.27 (30%) in RPBE. These are too few for a pass.", "A lower arrangement may exist. A fragment that is no step's reactant has seldom had such a start.", "Of 161 random states and tops on covered faces, a search twice as long from another seed found one lower by over 0.1 eV for 29 (18%), by 1.12 eV at most, and only a higher one for 25. It found one for 1 of the 2 that had none.", "In 14 random cases with no spin in the narrower cells, VASP's r²SCAN+rVV10 gave the saddles' heights over their two ends within 0.008 eV of this program's on average (1.0% of their mean size), and 0.04 eV at worst."], "search": "The learned potential PET-MAD relaxed 112 starts, and then 96 changes to the lowest. The starts brought the free molecule down onto the layer or into a hole in it, or took its poses from the clean face, so a lower form may lie behind a barrier. Some were set aside, as one of the slab's atoms left its site (6 starts). Another learned potential relaxed the lowest again. DFT relaxed 6 of the proposed structures.", "reaction": "SiH3Cl(g) → SiH3Cl*", "its_energy_eV": {"covered": {"rev-vdW-DF2": -0.33, "r²SCAN+rVV10": -0.36, "optB88-vdW": -0.45, "RPBE": 0.16, "range": "0.61 eV, 188% of their mean size (0.12 eV without RPBE)", "signs": "differ, but only by RPBE's"}, "clean": {"rev-vdW-DF2": -0.34, "r²SCAN+rVV10": -0.35, "optB88-vdW": -0.39, "RPBE": 0.14}}, "rise_from_the_clean_face_eV": {"rev-vdW-DF2": 0.01, "r²SCAN+rVV10": -0.02, "optB88-vdW": -0.06, "RPBE": 0.02, "range": "0.08 eV, of values near zero (0.07 eV without RPBE)", "signs": "too near zero to tell"}, "in_rev-vdW-DF2": {"bonded": "it lies clear of the slab", "bonded_on_the_clean_face": "no bond to the slab", "bonds_to_the_slab_Å": "none, and the nearest contact is 3.63 Å", "own_bonds_Å": {"Si1–H2": 1.49, "Si1–H3": 1.49, "Si1–H4": 1.48, "Si1–Cl5": 2.08}, "bader_charge_e": 0.04, "bader_charges_e": {"Si1": 2.69, "H2": -0.64, "H3": -0.64, "H4": -0.63, "Cl5": -0.74}, "work_function_eV": {"the_layer_alone": 6.52, "with_it": 6.2}, "wavenumbers_cm-1": "22 42 52 57 69 130 504 630 639 912 921 925 2186 2203 2212", "to_the_nearest_spectators_Å": ["Cl5–F(l) 3.19", "Cl5–F(l) 3.23", "H2–F(l) 3.34"], "structure_Å": "Si1 0.00 0.00 3.11; H2 0.53 -1.12 2.29; H3 -0.52 -0.51 4.41; H4 1.02 1.06 3.31; Cl5 -1.61 0.84 2.09; F(l) -3.20 -0.59 -0.27; F(l) 0.26 2.23 -0.15; F(l) -0.54 -3.95 0.88"}, "notes_on_the_results": {"doubts": ["SiH3Cl*, with the layer, moves an atom of the slab by about 1.48 Å, so it doesn't simply lie on the face as that was cut.", "In rev-vdW-DF2 2 of 6 starts of SiH3Cl* didn't stay as they were. The lowest of those moved an atom of the surface by 2.1 Å, 0.15 eV above the given state."]}, "run_times": ["a search for a fragment's layers with the learned potential PET-MAD (113 atoms): 4,293 s on 16 vCPUs (AMD EPYC).", "anneals by molecular dynamics, and relaxations with a learned potential, and not DFT (99 atoms): 111 s on one shared H100.", "relaxations with a learned potential, and not DFT, 2 runs (99 to 104 atoms): 1 to 3 s each on one shared H100.", "rev-vdW-DF2 relaxation of a slab in our DFT code, 11 runs (99 to 104 atoms): 69 to 443 s each on 16 vCPUs (AMD EPYC, Intel Xeon).", "rev-vdW-DF2 single point on a slab in our DFT code, with a search for lower electronic states, 4 runs (99 to 104 atoms): 42 to 798 s each on 16 vCPUs (AMD EPYC, Intel Xeon).", "a search for a fragment's poses with the learned potential PET-MAD (89 atoms): 133 s on 16 vCPUs (AMD EPYC).", "a search for a fragment's poses among spectators with the learned potential PET-MAD (104 atoms): 1,327 s on 16 vCPUs (AMD EPYC).", "r²SCAN+rVV10 single point on a slab in our DFT code, with a search for lower electronic states, 2 runs (99 to 104 atoms): 160 to 243 s each on 16 vCPUs (AMD EPYC, Intel Xeon).", "optB88-vdW single point on a slab in our DFT code, with a search for lower electronic states, 2 runs (99 to 104 atoms): 57 to 90 s each on 16 vCPUs (Intel Xeon).", "RPBE single point on a slab in our DFT code, with a search for lower electronic states, 2 runs (99 to 104 atoms): 38 to 56 s each on 16 vCPUs (AMD EPYC, Intel Xeon).", "rev-vdW-DF2 force constants of an adsorbate by finite differences in our DFT code (104 atoms): 561 s on 16 vCPUs (AMD EPYC)."]}